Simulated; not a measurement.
{"formula": "Li2MnCl6", "space_group": "P2_1/c", "property": "effective masses", "method": {"name": "r²SCAN+U without spin–orbit coupling or phonons, as the bare bands' conductivity masses, averaged over each edge's carriers at 300 K", "program": "The DFT code and BoltzTraP2 26.3.1"}, "notes": ["A carrier's mass is the harmonic mean over directions.", "The distance to the next band is the least at one k-point, among the states within 0.1 eV of the edge.", "A density-of-states mass is that of one band with both spins which would hold as many carriers.", "The moments are held in their order, which a real crystal may have lost at 300 K. Another order, even of nearly the same energy, can halve or double a heavy mass.", "These masses can depend strongly on the U, and with the same U two codes differed by a quarter in one of our tests. Real carriers in such a crystal may hop as small polarons, which are left out.", "Coordinates of k are in the reciprocal axes of the conventional cell.", "The remaining notes are on the crystal's structure and ground state.", "In our tests on five chlorides and bromides, the gap in r²SCAN with a U was up to 1.5 eV too narrow.", "r²SCAN+U can choose the wrong magnetic order, or give one to a crystal that really has none."], "caution": "Some of these results are doubtful; see the notes after them.", "values": {"electron_mass_mₑ": 7.1, "electron_masses_by_direction_mₑ": {"at 11° from the normal to the bc plane": 5.5, "along b": 7.4, "at 11° from c": 9.9}, "electron_density_of_states_mass_mₑ": 5.1, "effective_density_of_conduction_states_at_300_K_per_cm3": 2.9e+20, "conduction_bottom_at": "near k = (0.11, 0, −0.37)", "distance_to_the_next_conduction_band_of_its_spin_eV": 0.0, "distance_to_the_conduction_bottom_of_the_other_spin_eV": 1.8, "hole_mass_mₑ": 13, "hole_masses_by_direction_mₑ": {"along b": 8.0, "at 18° from the normal to the bc plane": 14, "at 18° from c": 38}, "hole_density_of_states_mass_mₑ": 12, "effective_density_of_valence_states_at_300_K_per_cm3": 1e+21, "valence_top_at": "near k = (0.29, 0, 0)", "distance_to_the_next_valence_band_of_its_spin_eV": 0.0, "distance_to_the_valence_top_of_the_other_spin_eV": 0.01}, "structure": {"cell": {"a": 6.109, "b": 6.634, "c": 11.266, "beta": 121.28}, "sites": [["Li", "4e", 0.3452, 0.134, 0.839], ["Mn", "2a", 0, 0, 0], ["Cl", "4e", 0.0979, 0.2093, 0.4296], ["Cl", "4e", 0.2444, 0.6791, 0.4364], ["Cl", "4e", 0.3567, 0.0431, 0.2198]], "relaxed_in": "r²SCAN+U (U = 1.7 eV on Mn)", "starting_structure": "a calculated one from the Alexandria database"}, "ground_state": {"method": "r²SCAN+U", "program": "dft", "energy_above_hull_meV_per_atom": 37, "magnetic_order": "ferromagnetic"}, "notes_on_the_results": {"notes": ["HSE06 puts the conduction bottom at Γ, so the electrons' masses may differ from these.", "The gap of these bands, 1.22 eV, is well under HSE06's, 2.14, but HSE06 can overstate the gaps of such compounds, so either may be the nearer.", "The remaining notes are on the crystal's structure and ground state.", "Another structure of this formula, one built by analogy with a form of Ag₂ReCl₆, in space group R-3, lies 36 meV per atom below the crystal."], "on_the_method": {"known_error": "We have no test on magnets or on bands as narrow as its electrons' and holes', whose masses depend strongly on the functional and the U, and whose real carriers often hop as small polarons."}}, "run_times": {"this_property": ["r²SCAN+U single point with band energies, 7 runs (18 atoms, 128 k-points, spin-polarised): from 20 s (bands at 2 k-points) to 2.4 min (bands at 320 k-points) on 16 vCPUs (Intel Xeon), summing to 7.5 min.", "BoltzTraP2, band interpolation and Boltzmann transport (18 atoms, 21 bands, 434 irreducible k-points): 24 s on 4 vCPUs (Intel Xeon).", "Together these used 2.0 vCPU-hours."]}}